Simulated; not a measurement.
{"formula": "Ba(VO)2(AsO4)2", "space_group": "Cc", "property": "Bader charges", "method": {"name": "r²SCAN+U (U = 1 eV on V), with Bader's analysis of the density", "program": "our DFT code", "known_error": "In our tests on over 100 crystals, our DFT code's and VASP's mean charges of an element differed by 0.01 e in the median, and by about 0.3 e at most, in perchlorates, where our DFT code's match a calculation with all the electrons."}, "notes": ["Sites are numbered by element in the order of the structure's list, and are given only where an element's atoms differ by 0.05 e or more.", "A Bader charge is not an oxidation state: in a salt it's usually smaller, and in an alloy it also counts how the atoms share the space.", "Our own script averages the atoms' charges, and gives any maximum of the density on a bond between two like atoms of a non-metal or metalloid to those atoms.", "The remaining notes are on the crystal's structure and ground state.", "r²SCAN+U can choose the wrong magnetic order, or give one to a crystal that really has none.", "A U can give moments to a compound with one d electron that really has none, as it does the metal SrVO₃, and VO₂, whose ions really pair."], "caution": "The crystal's structure or ground state is in some doubt; see the notes after the results.", "values": {"mean_charges_e": {"Ba": 1.7, "V": 2.16, "As": 2.84, "O": -1.17}, "charges_of_unlike_sites_e": {"O1": -1.24, "O2": -1.27, "O3": -0.87, "O4": -0.85, "O5": -1.25, "O6": -1.24, "O7": -1.26, "O8": -1.25, "O9": -1.28, "O10": -1.23, "O11": -1.24, "O12": -1.27, "O13": -1.26, "O14": -1.25, "O15": -1.23, "O16": -1.21, "O17": -0.85, "O18": -0.86, "O19": -1.27, "O20": -1.24}, "mean_basin_volumes_Å3": {"Ba": 24.6, "V": 7.5, "As": 7.5, "O": 14.2}}, "structure": {"cell": {"a": 25.945, "b": 4.662, "c": 18.251, "beta": 134.56}, "sites": [["Ba", "4a", 0, 0.1335, 0], ["Ba", "4a", 0.2438, 0.3208, 0.4992], ["V", "4a", 0.0476, 0.4675, 0.3746], ["V", "4a", 0.1746, 0.2727, 0.725], ["V", "4a", 0.3253, 0.2184, 0.7733], ["V", "4a", 0.4473, 0.0202, 0.1205], ["As", "4a", 0.0768, 0.0104, 0.269], ["As", "4a", 0.1921, 0.2261, 0.1104], ["As", "4a", 0.3073, 0.2804, 0.3842], ["As", "4a", 0.4206, 0.4694, 0.2274], ["O", "4a", 0.0149, 0.1886, 0.1581], ["O", "4a", 0.0371, 0.3, 0.7583], ["O", "4a", 0.0423, 0.3297, 0.4492], ["O", "4a", 0.0978, 0.4279, 0.6455], ["O", "4a", 0.1056, 0.2013, 0.3715], ["O", "4a", 0.1415, 0.0454, 0.1206], ["O", "4a", 0.1472, 0.337, 0.9897], ["O", "4a", 0.1552, 0.0579, 0.803], ["O", "4a", 0.2238, 0.4722, 0.6853], ["O", "4a", 0.2376, 0.4763, 0.3488], ["O", "4a", 0.2602, 0.0214, 0.1437], ["O", "4a", 0.2755, 0.023, 0.8107], ["O", "4a", 0.3457, 0.4458, 0.7015], ["O", "4a", 0.352, 0.1868, 0.5059], ["O", "4a", 0.3581, 0.4639, 0.3752], ["O", "4a", 0.3867, 0.2806, 0.1224], ["O", "4a", 0.4005, 0.0526, 0.8518], ["O", "4a", 0.4541, 0.1629, 0.048], ["O", "4a", 0.4587, 0.215, 0.7369], ["O", "4a", 0.484, 0.3018, 0.3401]], "relaxed_in": "r²SCAN+U (U = 1 eV on V)", "starting_structure": "a calculated one from the Materials Project"}, "ground_state": {"method": "r²SCAN+U", "program": "our DFT code", "energy_above_hull_meV_per_atom": 6, "magnetic_order": "antiferromagnetic", "kind_of_order_is_decided_in_this_method": false}, "notes_on_the_results": {"notes": ["The remaining notes are on the crystal's structure and ground state.", "The magnetic order is undecided, since the lowest states are too close to rank with confidence.", "The gap depends on the order: in r²SCAN+U and on the same k-points, another state, with a net moment of 0.5 μB per formula unit, has a gap that is 0.14 eV narrower."]}, "run_times": {"this_property": ["Our DFT code, r²SCAN+U single point with Bader charges (60 atoms, 81 k-points, spin-polarised): 20 min on 16 vCPUs (Intel Xeon)."]}}